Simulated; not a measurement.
{"formula": "RbBe2PuCl8", "space_group": "R-3", "property": "magnetic ground state among collinear orders", "method": {"name": "r²SCAN+rVV10", "program": "dft", "known_error": "On compounds of Ce, Yb and the actinides in our tests, it told rightly whether a magnet has a net moment or is an antiferromagnet in 29 of 41, and gave moments to 30 of 43 that have no magnetic order."}, "notes": ["The moments are spins alone, and a site's is that within a sphere whose radius is about 0.4 of its atom's shortest bond.", "The values with spin–orbit coupling rest on a further run, with no atom moved and the spins started along c. All the others leave it out. A small change in an actinide's spin doesn't show that the coupling matters little.", "A partly filled 5f shell has several states in r²SCAN, and a calculation can end in one that is up to 0.1 eV per atom above the lowest, with another gap and another ranking of the magnetic orders.", "The moments on plutonium are the spins alone, without the orbital moment, which opposes the spin and is usually as large or larger. The real moments on plutonium, and their order, may be quite different, or they may vanish. With five 5f electrons plutonium's real moment is about 1 μB at most, and with six it is zero, so a larger spin here doesn't mean a larger real moment.", "r²SCAN puts the filled 5f levels of plutonium too high and the empty ones too low, so the real gap may be much wider than r²SCAN's, as it was by 1.5 to 2 eV in our tests of three dioxides.", "With spin–orbit coupling a gap in r²SCAN+rVV10 is usually too narrow, so it needn't be nearer the real one than the gap without."], "caution": "Some of these results are doubtful; see the notes after them.", "structure": {"cell": {"a": 6.157, "c": 27.148}, "sites": [["Rb", "3a", 0, 0, 0], ["Be", "6c", 0, 0, 0.2547], ["Pu", "3b", 0, 0, 0.5], ["Cl", "6c", 0, 0, 0.3257], ["Cl", "18f", 0.0171, 0.3208, 0.7732]], "relaxed_in": "r²SCAN+rVV10", "starting_structure": "a calculated one from the Alexandria database"}, "values": {"magnetic_order": "ferromagnetic", "kind_of_order_is_decided_in_this_method": false, "net_moment_μB_per_formula_unit": 5.0, "magnetisation_T": 0.2, "site_moments_μB": {"Pu": 4.72}, "with_spin_orbit": {"sizes_of_spin_moments_μB": {"Pu": 4.56}, "net_spin_moment_μB_per_formula_unit": 4.86}, "without_it_on_the_same_k_points": {"sizes_of_spin_moments_μB": {"Pu": 4.72}, "net_spin_moment_μB_per_formula_unit": 5.0}, "list_of_orders_from_another_structure_or_filling": [{"order": "spins opposed in 2/3 of the Pu–Pu pairs at 6.12 Å and 2/3 at 9.81 Å", "energy_meV_per_magnetic_atom": -13.4}, {"order": "spins opposed in 2/3 of the Pu–Pu pairs at 6.12 Å and 1/3 at 9.81 Å", "energy_meV_per_magnetic_atom": -12.4}, {"order": "parallel spins", "energy_meV_per_magnetic_atom": 0}, {"order": "spins opposed in none of the Pu–Pu pairs at 6.12 Å and all at 9.81 Å", "energy_meV_per_magnetic_atom": 0.0}]}, "ground_state": {"method": "r²SCAN+rVV10", "program": "dft", "energy_above_hull_meV_per_atom": 46}, "notes_on_the_results": {"notes": ["By their coarse meshes of k-points, the list's energies can be several meV off.", "The runs in the list of orders had another structure, spin state or filling of the orbitals than the ground state, so their energies don't measure the coupling of its spins.", "The magnetic order is undecided, since the lowest states are too close to rank with confidence. One of them has opposed spins and no net moment, and the values are for another.", "This is the lowest state found from seven collinear starts. The list's distances and energies, per Pu, are from rougher runs with fewer k-points, on the structure to which parallel spins first relaxed. With the two compared states relaxed and with the full k-points, the best other state lies 0.2 meV per Pu higher. The gap depends on the order: in r²SCAN+rVV10 and on the same k-points, another state, with opposed spins and no net moment, has a gap that is 0.05 eV wider.", "Parallel spins gain 20 meV per Pu by a distortion that changes the crystal's symmetry, to which an opposed order led, and the comparison allows for that. Much of that gain may come from another filling of the f orbitals, and not from the atoms' moves.", "A distortion to a lower symmetry strains the crystal by up to 0.3% and shifts atoms by up to 0.01 Å, which is averaged out in the structure that is given. Before that averaging, Pu has 6 Cl (4 at 2.73 and 2 at 2.76 Å)."]}}